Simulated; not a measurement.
{"series": "Crystals of M(hfac)3 (hfac is FC(F)(F)C(=O)C=C([O-])C(F)(F)F)", "what_changes": "the metal M, or the crystal's form", "about": "These values are gathered from the members' own records, and the series may have further members that aren't given here. A pair of members is compared in the methods that have both. The methods disagree on it if two put it in opposite orders, each by more than any stated margin, and it's otherwise too close to tell if one is within that margin. Signs are counted likewise. A percentage is null where the mean size is within the margin. Agreement between methods doesn't show that they're right.", "quantities": [{"quantity": "the static energy of sublimation, in kJ/mol", "methods_and_checks": ["Plane-wave PAW DFT in VASP 6.6.1, at 520 eV, without spin–orbit coupling. rev-vdW-DF2 relaxed the crystal, with its cell and in its starting symmetry unless a mode at Γ proved clearly unstable, and the free molecule. r²SCAN-D4, r²SCAN+rVV10 and, in all but the dearest crystals, PBE0-D4 are single points on those structures. The compound is taken to stay this crystal and to evaporate whole: melting, other crystal forms, the loss of a ligand and decomposition weren't calculated, so a value doesn't show that it can be sublimed. In a check against measurements, rev-vdW-DF2 met our marks for enthalpies and temperatures, but missed our mark for changes between like compounds. They're mostly halides, carbonyls, cyclopentadienyls and β-diketonates, with no amide or alkoxide. Some vibrations, single points and gases' shapes were redone after its first scores. On 69 measured crystals the enthalpy's mean error was 13% in rev-vdW-DF2, 13% in r²SCAN-D4, 19% in r²SCAN+rVV10 and 11% in PBE0-D4, with biases of +8%, +3%, +17% and +3%. Part of that is the measurements', as two of one compound differ by 13% on average, in the 39 that have several. In rev-vdW-DF2 the change between 92 like pairs was off by 14 kJ/mol (81% of its mean size), with the right sign in 40 of the 53 changes of 10 kJ/mol or more. On 29, the kelvins at which a measured pressure is reached were off by 8%, 12%, 8% and 12%, in that order of methods, and the pressures by a mean 1.0, 1.6, 1.0 and 1.7 powers of ten. For the 16 metal-organics, hypothetical packings included, log10 of the calculated pressure over the measured one averaged +1.2, +1.9, +0.1 and +2.4, and 9 M(acac)3's entropies of sublimation were 12 to 20% too high, which r²SCAN+rVV10's high enthalpies offset. Hypothetical packings were off by 24% in 25 enthalpies and 15% in 6 temperatures, in rev-vdW-DF2. The worst temperature, ZrBr4's, was off by -44%."], "members": [{"member": "Al(hfac)3 in P2_1/c, hypothetical, packed as its analogue in COD 4318157", "note": "Free Al(hfac)3 has 3 modes under 15 cm⁻¹ in size. Unless it's only a group's turning, such a mode swings too far in the harmonic model, and each may overstate the pressure two to four times.", "rev-vdW-DF2": 120.9, "r²SCAN-D4": 123.0, "r²SCAN+rVV10": 153.8, "PBE0-D4": 101.9}, {"member": "Sc(hfac)3 in P-3, hypothetical, packed as its analogue in COD 2225244", "note": "Free Sc(hfac)3 has 6 modes under 15 cm⁻¹ in size. Unless it's only a group's turning, such a mode swings too far in the harmonic model, and each may overstate the pressure two to four times.", "rev-vdW-DF2": 126.9, "r²SCAN-D4": 130.2, "r²SCAN+rVV10": 160.6, "PBE0-D4": 111.4}, {"member": "Cr(hfac)3 in P2_1/c, COD 4318157", "rev-vdW-DF2": 121.6, "r²SCAN-D4": 125.6, "r²SCAN+rVV10": 155.5, "PBE0-D4": 106.1}, {"member": "Fe(hfac)3 in P2_1/c, hypothetical, packed as its analogue in COD 4318157", "rev-vdW-DF2": 120.9, "r²SCAN-D4": 125.0, "r²SCAN+rVV10": 154.7, "PBE0-D4": 106.5}, {"member": "Ga(hfac)3 in P2_1/c, hypothetical, packed as its analogue in COD 4318157", "note": "Free Ga(hfac)3 has 3 modes under 15 cm⁻¹ in size. Unless it's only a group's turning, such a mode swings too far in the harmonic model, and each may overstate the pressure two to four times.", "rev-vdW-DF2": 123.7, "r²SCAN-D4": 127.5, "r²SCAN+rVV10": 157.0, "PBE0-D4": 108.1}, {"member": "Mo(hfac)3 in P-3, COD 2225244", "rev-vdW-DF2": 125.3, "r²SCAN-D4": 127.2, "r²SCAN+rVV10": 157.7, "PBE0-D4": 110.7}, {"member": "Ru(hfac)3 in P2_1/c, hypothetical, packed as its analogue in COD 4318157", "rev-vdW-DF2": 123.6, "r²SCAN-D4": 127.4, "r²SCAN+rVV10": 157.9, "PBE0-D4": 108.7}, {"member": "Rh(hfac)3 in P2_1/c, hypothetical, packed as its analogue in COD 4318157", "rev-vdW-DF2": 121.1, "r²SCAN-D4": 125.1, "r²SCAN+rVV10": 155.0, "PBE0-D4": 106.3}, {"member": "In(hfac)3 in P2_1/c, hypothetical, packed as its analogue in COD 4318157", "rev-vdW-DF2": 122.0, "r²SCAN-D4": 124.7, "r²SCAN+rVV10": 154.6, "PBE0-D4": 106.7}, {"member": "Ir(hfac)3 in P2_1/c, hypothetical, packed as its analogue in COD 4318157", "rev-vdW-DF2": 121.8, "r²SCAN-D4": 125.0, "r²SCAN+rVV10": 155.6, "PBE0-D4": 106.4}], "agreement": {"margin": 2.0, "all methods": {"on_each_member's_sign": {"agree": 10, "disagree": 0}, "on_each_pair's_order": {"agree": 17, "disagree": 0, "too_close_to_tell": 28}}, "r²SCAN-D4 against rev-vdW-DF2": {"on_each_member's_sign": {"agree": 10, "disagree": 0}, "on_each_pair's_order": {"agree": 19, "disagree": 0, "too_close_to_tell": 26}, "mean_difference": 3.29, "mean_absolute_difference_as_percent_of_the_mean_size": 2.7, "mean_absolute_difference_in_changes_between_members_as_percent_of_their_mean_size": 40.3}, "r²SCAN+rVV10 against rev-vdW-DF2": {"on_each_member's_sign": {"agree": 10, "disagree": 0}, "on_each_pair's_order": {"agree": 19, "disagree": 0, "too_close_to_tell": 26}, "mean_difference": 33.5, "mean_absolute_difference_as_percent_of_the_mean_size": 27.3, "mean_absolute_difference_in_changes_between_members_as_percent_of_their_mean_size": 31.5}, "PBE0-D4 against rev-vdW-DF2": {"on_each_member's_sign": {"agree": 10, "disagree": 0}, "on_each_pair's_order": {"agree": 18, "disagree": 0, "too_close_to_tell": 27}, "mean_difference": -15.5, "mean_absolute_difference_as_percent_of_the_mean_size": 12.6, "mean_absolute_difference_in_changes_between_members_as_percent_of_their_mean_size": 51.7}}}, {"quantity": "the temperature at which the crystal's vapour pressure is 133 Pa, in K", "methods_and_checks": ["Plane-wave PAW DFT in VASP 6.6.1, at 520 eV, without spin–orbit coupling. rev-vdW-DF2 relaxed the crystal, with its cell and in its starting symmetry unless a mode at Γ proved clearly unstable, and the free molecule. r²SCAN-D4, r²SCAN+rVV10 and, in all but the dearest crystals, PBE0-D4 are single points on those structures. The compound is taken to stay this crystal and to evaporate whole: melting, other crystal forms, the loss of a ligand and decomposition weren't calculated, so a value doesn't show that it can be sublimed. Every method shares rev-vdW-DF2's harmonic vibrations. The crystal has no thermal expansion or disorder, which overstates the entropy of sublimation and the pressure. The gas is ideal, with one conformer and any mirror image. Above its melting point the real pressure is the liquid's, which is lower. In a check against measurements, rev-vdW-DF2 met our marks for enthalpies and temperatures, but missed our mark for changes between like compounds. They're mostly halides, carbonyls, cyclopentadienyls and β-diketonates, with no amide or alkoxide. Some vibrations, single points and gases' shapes were redone after its first scores. On 69 measured crystals the enthalpy's mean error was 13% in rev-vdW-DF2, 13% in r²SCAN-D4, 19% in r²SCAN+rVV10 and 11% in PBE0-D4, with biases of +8%, +3%, +17% and +3%. Part of that is the measurements', as two of one compound differ by 13% on average, in the 39 that have several. In rev-vdW-DF2 the change between 92 like pairs was off by 14 kJ/mol (81% of its mean size), with the right sign in 40 of the 53 changes of 10 kJ/mol or more. On 29, the kelvins at which a measured pressure is reached were off by 8%, 12%, 8% and 12%, in that order of methods, and the pressures by a mean 1.0, 1.6, 1.0 and 1.7 powers of ten. For the 16 metal-organics, hypothetical packings included, log10 of the calculated pressure over the measured one averaged +1.2, +1.9, +0.1 and +2.4, and 9 M(acac)3's entropies of sublimation were 12 to 20% too high, which r²SCAN+rVV10's high enthalpies offset. Hypothetical packings were off by 24% in 25 enthalpies and 15% in 6 temperatures, in rev-vdW-DF2. The worst temperature, ZrBr4's, was off by -44%."], "members": [{"member": "Al(hfac)3 in P2_1/c, hypothetical, packed as its analogue in COD 4318157", "note": "Free Al(hfac)3 has 3 modes under 15 cm⁻¹ in size. Unless it's only a group's turning, such a mode swings too far in the harmonic model, and each may overstate the pressure two to four times.", "rev-vdW-DF2": 314.0, "r²SCAN-D4": 320.0, "r²SCAN+rVV10": 404.0, "PBE0-D4": 262.0}, {"member": "Sc(hfac)3 in P-3, hypothetical, packed as its analogue in COD 2225244", "note": "Free Sc(hfac)3 has 6 modes under 15 cm⁻¹ in size. Unless it's only a group's turning, such a mode swings too far in the harmonic model, and each may overstate the pressure two to four times.", "rev-vdW-DF2": 320.0, "r²SCAN-D4": 329.0, "r²SCAN+rVV10": 410.0, "PBE0-D4": 279.0}, {"member": "Ga(hfac)3 in P2_1/c, hypothetical, packed as its analogue in COD 4318157", "note": "Free Ga(hfac)3 has 3 modes under 15 cm⁻¹ in size. Unless it's only a group's turning, such a mode swings too far in the harmonic model, and each may overstate the pressure two to four times.", "rev-vdW-DF2": 321.0, "r²SCAN-D4": 331.0, "r²SCAN+rVV10": 412.0, "PBE0-D4": 279.0}], "agreement": {"margin": 5.0, "all methods": {"on_each_member's_sign": {"agree": 3, "disagree": 0}, "on_each_pair's_order": {"agree": 2, "disagree": 0, "too_close_to_tell": 1}}, "r²SCAN-D4 against rev-vdW-DF2": {"on_each_member's_sign": {"agree": 3, "disagree": 0}, "on_each_pair's_order": {"agree": 2, "disagree": 0, "too_close_to_tell": 1}, "mean_difference": 8.33, "mean_absolute_difference_as_percent_of_the_mean_size": 2.6, "mean_absolute_difference_in_changes_between_members_as_percent_of_their_mean_size": null}, "r²SCAN+rVV10 against rev-vdW-DF2": {"on_each_member's_sign": {"agree": 3, "disagree": 0}, "on_each_pair's_order": {"agree": 2, "disagree": 0, "too_close_to_tell": 1}, "mean_difference": 90.3, "mean_absolute_difference_as_percent_of_the_mean_size": 28.4, "mean_absolute_difference_in_changes_between_members_as_percent_of_their_mean_size": null}, "PBE0-D4 against rev-vdW-DF2": {"on_each_member's_sign": {"agree": 3, "disagree": 0}, "on_each_pair's_order": {"agree": 2, "disagree": 0, "too_close_to_tell": 1}, "mean_difference": -45.0, "mean_absolute_difference_as_percent_of_the_mean_size": 14.1, "mean_absolute_difference_in_changes_between_members_as_percent_of_their_mean_size": null}}}]}